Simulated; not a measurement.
{"formula": "ZnTiN2", "space_group": "I-42d", "property": "electric field gradients and quadrupole couplings", "method": {"name": "r²SCAN", "program": "dft", "known_error": "In our tests on 74 crystals, 83 quadrupole couplings of various elements lay typically 10% from the measured ones, and within 25% four times in five, though small ones can be far off."}, "notes": ["The gradients are for atoms at rest. Vzz is the tensor's principal value of largest size. A coupling is the size of eQVzz/h, for the isotope's tabulated quadrupole moment Q (Stone, IAEA, INDC(NDS)-0833, 2021).", "The remaining notes are on the crystal's structure and ground state.", "The gap in r²SCAN is typically 20 to 30% too narrow, by our tests."], "values": {"sites": {"Zn": {"Vzz_1e21_V_per_m2": 1.16, "asymmetry": 0.0, "isotope": "67Zn", "quadrupole_coupling_size_MHz": 3.43, "highest_NQR_line_MHz": 1.03}, "Ti": {"Vzz_1e21_V_per_m2": -1.34, "asymmetry": 0.0, "isotope": "49Ti", "quadrupole_coupling_size_MHz": 7.98, "highest_NQR_line_MHz": 1.71}, "N": {"Vzz_1e21_V_per_m2": -2.45, "asymmetry": 0.52, "Vzz_axis": "at 33° to its shortest bond (to Ti)", "isotope": "14N", "quadrupole_coupling_size_MHz": 1.21, "highest_NQR_line_MHz": 1.07}}}, "structure": {"cell": {"a": 4.576, "c": 9.133}, "sites": [["Zn", "4a", 0, 0, 0], ["Ti", "4b", 0, 0, 0.5], ["N", "8d", 0.2726, 0.25, 0.125]], "relaxed_in": "r²SCAN", "starting_structure": "a calculated one from the Alexandria database"}, "ground_state": {"method": "r²SCAN", "program": "dft", "energy_above_hull_meV_per_atom": 11, "magnetic_order": "none"}, "notes_on_the_results": {"notes": ["By Löwdin's projections, N's p orbital along the axis of Vzz holds 1.48 electrons, and the two across it 1.50 each on average. These counts move charge from anions to cations, so they compare only between sites with like neighbours, and to about 0.03 electron. So small an imbalance says little about the gradient.", "The remaining notes are on the crystal's structure and ground state.", "The crystal lies 11 meV per atom above another structure of this formula, one from the Materials Project in space group Pna2_1."]}, "run_times": {"this_property": ["r²SCAN single point with electric field gradients (8 atoms, 400 k-points): 11 s on 4 vCPUs (Intel Xeon).", "r²SCAN single point (8 atoms, 400 k-points): 19 s on 4 vCPUs (AMD EPYC).", "Together these used 2.0 vCPU-minutes."]}}